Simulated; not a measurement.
{"formula": "Rb2LaNpSe4", "space_group": "P2/m", "property": "electric field gradients and quadrupole couplings", "method": {"name": "r²SCAN+rVV10", "program": "dft", "known_error": "In our tests on 74 crystals, none a known magnet or with a U, 83 quadrupole couplings lay typically 10% from the measured ones, but small ones can be far off, and in four salts with nearly degenerate d orbitals Fe's Mössbauer splittings were mostly 1.6 to 3 times too large."}, "notes": ["The gradients are for atoms at rest. Vzz is the tensor's principal value of largest size. A coupling is the size of eQVzz/h, for the isotope's tabulated quadrupole moment Q (Stone, IAEA, INDC(NDS)-0833, 2021). A site's number counts its element's sites in the structure's order.", "Spin–orbit coupling is left out, which can move the gradients at and beside Np. In our tests it moved some heavy elements' by next to nothing, and Bi's in Bi₂Se₃ by over half.", "The gradients are those of the magnetic state, whose order, uneven filling of the orbitals or slight distortion can give a site a gradient or an asymmetry that the structure's symmetry forbids. Where it makes a site's atoms differ, the largest is given. An NQR line leaves out the hyperfine field of that order, which would split it.", "The remaining notes are on the crystal's structure and ground state.", "A partly filled 5f shell has several states in r²SCAN, and a calculation can end in one that is up to 0.1 eV per atom above the lowest, with another gap and another ranking of the magnetic orders.", "The ground state's moments on neptunium are the spins alone, without the orbital moments that spin–orbit coupling brings. The real moments on neptunium, and their order, may be quite different, or they may vanish.", "r²SCAN puts the filled 5f levels of neptunium too high and the empty ones too low, so the real gap may be much wider than r²SCAN's.", "With spin–orbit coupling a gap in r²SCAN+rVV10 is usually too narrow, so it needn't be nearer the real one than the gap without.", "r²SCAN+rVV10 can choose the wrong magnetic order, or give one to a crystal that really has none."], "caution": "The crystal's structure or ground state is in some doubt; see the notes after the results.", "values": {"sites": {"Rb1": {"Vzz_1e21_V_per_m2": -4.0, "asymmetry": 0.08, "isotope": "87Rb", "quadrupole_coupling_size_MHz": 12.9, "highest_NQR_line_MHz": 6.47}, "Rb2": {"Vzz_1e21_V_per_m2": -4.26, "asymmetry": 0.09, "isotope": "87Rb", "quadrupole_coupling_size_MHz": 13.7, "highest_NQR_line_MHz": 6.88}, "La": {"Vzz_1e21_V_per_m2": 4.63, "asymmetry": 0.17, "Vzz_axis": "at 54° to its shortest bond (to Se)", "isotope": "139La", "quadrupole_coupling_size_MHz": 23.1, "highest_NQR_line_MHz": 4.93}, "Np": {"Vzz_1e21_V_per_m2": null}, "Se1": {"Vzz_1e21_V_per_m2": 1.72, "asymmetry": 0.64}, "Se2": {"Vzz_1e21_V_per_m2": -1.47, "asymmetry": 0.58}}}, "structure": {"cell": {"a": 7.601, "b": 4.388, "c": 8.271, "beta": 107.82}, "sites": [["Rb", "1a", 0, 0, 0], ["Rb", "1e", 0.5, 0.5, 0], ["La", "1f", 0, 0.5, 0.5], ["Np", "1g", 0.5, 0, 0.5], ["Se", "2m", 0.2395, 0, 0.7042], ["Se", "2n", 0.2709, 0.5, 0.2985]], "relaxed_in": "r²SCAN+rVV10", "starting_structure": "a calculated one from the Alexandria database"}, "ground_state": {"method": "r²SCAN+rVV10", "program": "dft", "energy_above_hull_meV_per_atom": 1, "magnetic_order": "antiferromagnetic", "kind_of_order_is_decided_in_this_method": false}, "notes_on_the_results": {"notes": ["In 10²¹ V/m², Vzz comes out as +12.5 (asymmetry 0.07) at Np. That isn't given as a value, since the f shell may be partly filled, and this calculation can't be relied on for which of its orbitals are filled.", "The remaining notes are on the crystal's structure and ground state.", "The magnetic order is undecided, since the lowest states are too close to rank with confidence.", "The gap depends on the order: in r²SCAN+rVV10 and on the same k-points, another state, with a net moment of 4.0 μB per formula unit, has a gap that is 0.16 eV narrower."]}, "run_times": {"this_property": ["r²SCAN+rVV10 single point with electric field gradients (16 atoms, 72 k-points, spin-polarised): 54 s on 16 vCPUs (Intel Xeon)."]}}